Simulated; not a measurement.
{"formula": "C4H8CaO10P2", "space_group": "P2/c", "property": "orbital make-up of the electronic states", "method": {"name": "r²SCAN+rVV10, with Löwdin's projections of the states", "program": "our DFT code", "known_error": "In our tests on 61 crystals, our DFT code and VASP agreed within 0.05 eV on a centre and 1 point on a share nine times in ten, but another choice of orbitals often changes a share by 10 to 60% of itself, and typically moves a centre by 0.1 eV, or by 0.3 for an early metal's d and 0.7 for a metal's p."}, "notes": ["Our DFT code projects the states on free atoms' orbitals, made orthogonal by Löwdin's method, and our own script averages over energy, so counts and shares are approximate.", "A shell's centre is the mean energy of the middle 80% of its filled states, over all its element's atoms, and its marks are the means around their 10% and 90% points. Its count includes its share of the bonds, so a formally empty shell has one too.", "What a shell has below the lowest energy that is counted, as in the 2s bands of N, O and F, is left out, so its count can be short.", "Energies are from the valence-band top, and states are counted down to −12 eV. A shell may have gaps between its marks, so its centre is a mean and needn't be a level. Weight in a distant band can pull a mark far out, and the centre too.", "The shares of the highest filled and the lowest empty state are means over any states that are degenerate with them. Those within 0.3 eV can differ, since a flatter band nearby can outweigh that state.", "The rest of the states lies in shells that aren't named, such as most elements' outer s, or in no orbital, as between the atoms. Most metals' empty p shells aren't projected on, so their neighbours' counts and shares take in part of that weight.", "The empty d shell of Ca is projected on for the shares, and not for the counts.", "The d shell of Ca is wide enough to take in part of the neighbours' states, so its weight in the filled states can be too high.", "The remaining notes are on the crystal's structure and ground state.", "The gap in r²SCAN+rVV10 is typically 20 to 30% too narrow, by our tests."], "values": {"filled_shells": {"H 1s": {"electrons_per_atom": 0.5, "centre_eV": -5.53, "lower_mark_eV": -9.2, "upper_mark_eV": -2.5}, "C 2p": {"electrons_per_atom": 2.5, "centre_eV": -4.4, "lower_mark_eV": -7.2, "upper_mark_eV": -1.2}, "P 3p": {"electrons_per_atom": 1.3, "centre_eV": -5.01, "lower_mark_eV": -8.2, "upper_mark_eV": -2.8}, "O 2p": {"electrons_per_atom": 4.9, "centre_eV": -2.86, "lower_mark_eV": -7.1, "upper_mark_eV": -0.5}}, "shares_within_0.3_eV_of_the_valence_band_top_percent": {"O 2p": 87, "C 2p": 10, "H 1s": 1, "the rest": 2}, "shares_within_0.3_eV_of_the_conduction_band_bottom_percent": {"C 2p": 48, "O 2p": 34, "H 1s": 4, "P 3p": 3, "Ca 3d": 1, "the rest": 10}, "shares_of_the_highest_filled_state_percent": {"O 2p": 83, "C 2p": 14, "H 1s": 1, "the rest": 2}, "shares_of_the_lowest_empty_state_percent": {"C 2p": 48, "O 2p": 34, "H 1s": 5, "P 3p": 2, "the rest": 11}}, "structure": {"cell": {"a": 12.824, "b": 5.45, "c": 7.294, "beta": 105.81}, "sites": [["Ca", "2e", 0, 0.1223, 0.25], ["H", "4g", 0.1575, 0.2887, 0.0309], ["H", "4g", 0.2815, 0.3212, 0.5281], ["H", "4g", 0.2926, 0.0549, 0.6711], ["H", "4g", 0.4979, 0.2876, 0.0309], ["C", "4g", 0.285, 0.2542, 0.6706], ["C", "4g", 0.3793, 0.3657, 0.8145], ["P", "4g", 0.1575, 0.3256, 0.7195], ["O", "4g", 0.068, 0.1883, 0.5797], ["O", "4g", 0.1401, 0.3996, 0.2251], ["O", "4g", 0.1702, 0.1991, 0.9187], ["O", "4g", 0.3984, 0.4128, 0.3186], ["O", "4g", 0.4365, 0.2056, 0.9339]], "relaxed_in": "r²SCAN+rVV10", "starting_structure": "a measured one from the Crystallography Open Database"}, "ground_state": {"method": "r²SCAN+rVV10", "program": "our DFT code", "energy_above_hull_meV_per_atom": 122, "magnetic_order": "none"}, "run_times": {"this_property": ["Our DFT code, r²SCAN+rVV10 single point with density of states, 2 runs (50 atoms, 60 k-points, 400-point k-mesh for the density of states): 69 to 83 s each on 16 vCPUs (AMD EPYC).", "Of these, the runs added for the analysis of the shells (methods run: r²SCAN+rVV10) used 22 vCPU-minutes.", "Of these, the runs added for the analysis of the band edges (methods run: r²SCAN+rVV10) used 18 vCPU-minutes.", "A calculation may also rest on runs that weren't added for it."]}}